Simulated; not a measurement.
{"formula": "LaCuOTe", "space_group": "P4/nmm", "property": "relaxed structure and ground state", "method": {"name": "optB86b-vdW", "program": "VASP 6.6.1", "in_general": "The crystal is relaxed with density functional theory in VASP, a plane-wave PAW code, using optB86b-vdW, a nonlocal van der Waals functional, with spin. DFT starts from a learned potential's guess (PET-MAD or PET-OMat) where that lies near the starting structure, and from the starting structure too where the guess goes far. A few collinear magnetic orders are tried wherever a moment survives, and the relaxation keeps the starting symmetry unless such an order lowers it. All this is at 0 K, for perfectly ordered crystals, without zero-point energy, spin–orbit coupling or a Hubbard U. VASP gives the energies, forces and stresses, and our own optimiser moves the atoms and the cell, with the stress corrected for the finite cutoff.", "caveats": ["Spin–orbit coupling, which is left out, may narrow this gap. In our tests on 257 tellurides, pooled over methods from PBE and r²SCAN to hybrids and G₀W₀, it took 0.2 eV off the gap in the median, and up to 0.6."]}, "structure": {"origin_choice": 2, "cell": {"a": 4.167, "c": 9.255}, "sites": [["La", "2c", 0.25, 0.25, 0.3722], ["Cu", "2a", 0.75, 0.25, 0], ["O", "2b", 0.75, 0.25, 0.5], ["Te", "2c", 0.25, 0.25, 0.8224]], "relaxed_in": "optB86b-vdW", "starting_structure": "a calculated one from the Materials Project", "before_relaxation": {"space_group": "P4/nmm", "origin_choice": 2, "cell": {"a": 4.183, "c": 9.385}, "sites": [["La", "2c", 0.25, 0.25, 0.3737], ["Cu", "2a", 0.75, 0.25, 0], ["O", "2b", 0.75, 0.25, 0.5], ["Te", "2c", 0.25, 0.25, 0.8244]]}}, "values": {"volume_Å3_per_atom": 20.09, "density_g_per_cm3": 7.15, "formation_energy_eV_per_atom": -1.973, "band_gap_eV": 1.19, "least_direct_gap_eV": 1.19, "magnetic_order": "none"}, "notes_on_the_results": {"notes": ["Relaxed LaCuOTe: space group P4/nmm, 8 atoms in the primitive cell, 20.09 Å³ per atom, 7.15 g/cm³", "Neighbours: La has 4 O at 2.40 Å and 4 Te at 3.45 Å [LaO₄Te₄ square antiprism; 1 more Te at 4.17 Å]. Cu has 4 Te at 2.65 Å and 4 Cu at 2.95 Å [CuTe₄ tetrahedron, angles 103 to 113°]. O has 4 La at 2.40 Å. Te has 4 Cu at 2.65 Å and 4 La at 3.45 Å. The shortest La–La distance is 3.78 Å.", "Formation energy: −1.973 eV per atom, from double hcp La (space group P6_3/mmc), fcc Cu (space group Fm-3m), O₂ molecules and trigonal Te (space group P3_121).", "Magnetism: no moments survive from a start with parallel spins.", "Band gap (optB86b-vdW): 1.19 eV, direct, at Γ. Spin–orbit coupling, which is left out, may narrow this gap. In our tests on 257 tellurides, pooled over methods from PBE and r²SCAN to hybrids and G₀W₀, it took 0.2 eV off the gap in the median, and up to 0.6."]}, "run_times": {"this_calculation": ["VASP, optB86b-vdW single point, 2 runs (8 atoms): 66 s (32 k-points, spin-polarised, light settings) and 1.8 min (128 k-points) on 16 vCPUs (AMD EPYC).", "The learned potential PET-OMat, finite-difference Hessian to precondition DFT's relaxation (8 atoms): 10 s on 4 vCPUs (AMD EPYC).", "VASP, optB86b-vdW relaxation (8 atoms, 32 k-points, 3 steps): 2.4 min on 16 vCPUs (AMD EPYC).", "VASP, optB86b-vdW single point with band energies (8 atoms, 64 k-points, bands at 61 k-points): 1.7 min on 16 vCPUs (AMD EPYC).", "Together these used 1.9 vCPU-hours."]}}